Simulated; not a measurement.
{"formula": "AgBiCoF6", "space_group": "P-31c", "property": "Bader charges", "method": {"name": "r²SCAN+U (U = 2.3 eV on Co), with Bader's analysis of the density", "program": "our DFT code", "known_error": "In our tests on over 100 crystals, our DFT code's and VASP's mean charges of an element differed by 0.01 e in the median, and by about 0.3 e at most, in perchlorates, where our DFT code's match a calculation with all the electrons."}, "notes": ["A Bader charge is not an oxidation state: in a salt it's usually smaller, and in an alloy it also counts how the atoms share the space.", "Our own script averages the atoms' charges, and gives any maximum of the density on a bond between two like atoms of a non-metal or metalloid to those atoms.", "The values leave out spin–orbit coupling.", "The remaining notes are on the crystal's structure and ground state.", "In our tests on five chlorides and bromides, the gap in r²SCAN with a U was up to 1.5 eV too narrow. We have tested no fluoride, whose gap may be several eV too narrow.", "With spin–orbit coupling a gap in r²SCAN+U is usually too narrow, so it needn't be nearer the real one than the gap without.", "r²SCAN+U can choose the wrong magnetic order, or give one to a crystal that really has none."], "caution": "The crystal's structure or ground state is in some doubt; see the notes after the results.", "structure": {"cell": {"a": 5.863, "c": 9.275}, "sites": [["Ag", "2b", 0, 0, 0], ["Bi", "2c", "1/3", "2/3", 0.25], ["Co", "2d", "2/3", "1/3", 0.25], ["F", "12i", 0.029, 0.376, 0.6341]], "relaxed_in": "r²SCAN+U (U = 2.3 eV on Co)", "starting_structure": "a calculated one from the Alexandria database"}, "values": {"mean_charges_e": {"Ag": 0.81, "Bi": 2.25, "Co": 1.54, "F": -0.77}, "mean_basin_volumes_Å3": {"Ag": 20.7, "Bi": 18.4, "Co": 9.3, "F": 14.9}}, "ground_state": {"method": "r²SCAN+U", "program": "our DFT code", "energy_above_hull_meV_per_atom": 97, "magnetic_order": "antiferromagnetic", "kind_of_order_is_decided_in_this_method": false}, "notes_on_the_results": {"notes": ["The remaining notes are on the crystal's structure and ground state.", "The magnetic order is undecided, since the lowest states are too close to rank with confidence."]}, "run_times": {"this_property": ["Our DFT code, r²SCAN+U single point with Bader charges (18 atoms, 196 k-points, spin-polarised): 34 s on 16 vCPUs (AMD EPYC)."]}}